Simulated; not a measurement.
{"defect": "a vacancy of Si", "place": "5.0 Å into the Si₀.₇₅Ge₀.₂₅ from interface 1, strained Si₀.₇₅Ge₀.₂₅(001) under SiO₂", "stack": "SiO₂ on strained Si₀.₇₅Ge₀.₂₅(001)", "series": ["the Si vacancy in a stack of SiO₂ on strained Si₀.₇₅Ge₀.₂₅(001), by its depth at interface 1, strained Si₀.₇₅Ge₀.₂₅(001) under SiO₂"], "model": "The clean cell has 208 atoms and is 10.9 × 10.9 Å in the plane. It repeats 18 Å of Si₀.₇₅Ge₀.₂₅ and 12 Å of amorphous SiO₂, with no vacuum. In the plane the Si₀.₇₅Ge₀.₂₅ has r²SCAN's lattice constant of Si (a = 5.444 Å). The alloy is ordered, but its atoms that bond to the film's anions are all Si, and so are those that bear H. Its band edges are those of a 16-atom cell of another order, which in r²SCAN lay within 0.06 eV (about 10% of the gap) of the mean of six random 64-atom ones. The film is one small, fully bonded network of about 2.2 g/cm³, which stands in for the glass. The channel's atoms with one, two and three bonds to O number 2, 5 and 2 at interface 1, and 2, 5 and 0 at interface 2. The cell has the bonds of a model of SiO₂ on Si(001). That is one of 48 networks that were annealed by switching bonds under a model of springs, with six H atoms on chosen sorts of site. The learned potential PET-MAD relaxed the lowest, and r²SCAN chose among eight for a low energy, a clean gap, a small field in the channel and a usual density. The cell was aged until 47 anneals and pushes with PET-MAD proposed nothing that r²SCAN put 0.01 eV lower. r²SCAN then relaxed its atoms and its period. A real interface has many local structures, and this is only one. The disorder of so small a cell leaves a built-in field of about 0.5 V/nm in the film, in HSE06, which shifts its levels with depth. The alloy's order has two planes of pure Si and two of half Ge in turn, which a trend with depth will follow. The three planes beside interface 2 have no Ge.", "method": "Plane-wave PAW DFT in our DFT code, with waves that fade out about a cutoff of 510 eV and end at 561, the one k-point (¼, ¼, ¼) and 0.01 eV of Gaussian smearing. The meta-GGA r²SCAN and the screened hybrid HSE06 each relaxed all the atoms, at a fixed lattice. The learned potential PET-MAD, which knows no charge, relaxed 66 starts near this site and proposed 26 forms. Rough neutral single points, and then the relaxed states' orbitals, suggested which charges could be stable with the Fermi level between about -0.3 and 1.2 eV on HSE06's scale below. No charge past ±4 was tried, nor past ±2 in a cell that differs from the clean one only by an O atom or an added H. r²SCAN relaxed the likeliest forms, and some that were built by rule, with the charge +2, +1, 0, −1, −2, −3 or −4. In each charge that it held, it also relaxed any new form among the lowest two that another learned potential found from those forms and 32 or more distortions. That search had two rounds, whose starts and forms are counted together, repeats included. The second had more and other distortions, and handed up to twice as many forms to r²SCAN. HSE06 relaxed the lowest of them and further starts, with the charge +2, +1, 0, −1 or −2. Each charge's lowest state was then solved again, in every functional, with a free spin and a search for lower electronic states. A charge counts only if it stays at the defect. Its periodic images are removed by this study's own solution of Komsa and Pasquarello's model, with a Gaussian charge and a fitted dipole between layers of calculated permittivity, lined up at the far atoms. As a check, HSE06 relaxed each state again in a cell of twice the area, without that search. A layer's band edges are calculated apart, in the same functional on a k-mesh, and lined up by the potential at its inner atoms. They are the bulk material's, and lack a thin layer's confinement, though a monolayer's are those of the lone sheet. A crystal's have r²SCAN's shift from spin–orbit coupling, which nothing else has, and a glass's lie in the tails of its bands. No energy has vibrations or temperature.", "known_errors": "Against 10 measured levels of dangling bonds at Si and SiC under SiO₂, HSE06 was 0.58 eV off on average (28% of the gap). That failed our check, as it did no better between like cases than predicting no change. On Si its +1/0 levels were on average 0.31 eV too low (28%), and its 0/−1 levels 0.13 eV too high (12%). On SiC those of a C adatom over a second-layer C, which may not be the measured centre, were 2.01 eV too high (62%). Against 46 measured levels of main-group defects in bulk crystals, placed in the middle of such stacks' channels, HSE06 gave a value for 43, and was 0.13 eV off on average (7% of the gap). That missed our marks, but beat predicting no change between like cases. Against 24 measured levels of transition metals placed likewise, HSE06 was 0.18 eV off on average (13% of the gap). That passed our check. Against 9 measured levels in insulators, which are less surely assigned, HSE06 gave a value for 7, and was 0.54 eV off on average (8% of the insulator's calculated gap), mostly too low. That missed our marks, but beat predicting no change between like cases. Against 36 measured valence offsets at insulators, HSE06 was 0.73 eV off on average (36% of their size), mostly too low. That missed our marks, but beat predicting no change between like cases. HSE06's isotropic hyperfine couplings were a median of 22% from 9 measured ones. That missed our marks, but beat predicting no change between like cases. A 4×4 k-mesh moved r²SCAN's formation energies of seven defects by up to 0.03 eV (about 1%) in a stack on Si that is 12 Å wide, and a Si vacancy's by 0.18 eV (about 5%) in one of 11 Å. The search for forms had one round unless the method says two, and it can miss a lower one, above all in a glass. After one round, a harder search put some charge over 0.1 eV lower in r²SCAN in 18 of 70 random defects, by 0.55 eV on average (19% of those formation energies) and up to 1.3. After two, a third round did so in 8 of 50 others, by 0.47 eV on average (23% of those formation energies) and up to 1.0. A state with fewer than two unpaired electrons had our DFT code's light search for lower electronic states, and its standard one lowered none of 180 such states. In 139 defects, VASP's r²SCAN levels on the same structures differed by 0.02 eV on average (0.8% of the first layer's HSE06 gap).", "notes": ["In r²SCAN charge 0 lies 2.65 eV lower, by its relaxation alone, once the defect has moved to a site nearby, which isn't counted here.", "A cell of twice the area moves HSE06's energy of charge +1 by +0.18 eV, so the values aren't converged to better than that.", "In a cell of twice the area, charge 0 and −1 relaxed to other bonds, which is part of its change there."], "conventions": "Edges, levels and orbitals count from each functional's own valence edge of Si₀.₇₅Ge₀.₂₅, where that layer comes nearest to the defect. A formation energy has the Fermi level there, and exchanges atoms with Si. A solid element has its r²SCAN structure, a dense k-mesh, and no spin unless it's Cr, Mn, Fe, Co or Ni. Atoms keep their numbers in the clean stack. The near atoms' places count from the defect's centre, with z across the layers. Each is at its periodic image nearest that, so a bond may cross the cell's edge. An IAO charge is an atom's charge in our DFT code's intrinsic atomic orbitals. A distortion includes any shift of whole layers against each other, which so small a cell can exaggerate.", "the_site_in_the_clean_stack_in_HSE06": {"atoms": [{"atom": "Si75", "bonds_angstrom": ["Si 2.314", "Si 2.348", "Si 2.362", "Ge 2.378"], "bond_angles_degrees": [105.5, 106.7, 109.5, 110.4, 111.9, 112.6], "iao_charge": 0.02}], "distances_between_its_neighbours_angstrom": [3.73, 3.75, 3.81, 3.88, 3.9, 3.94]}, "band_edges_eV": {"HSE06": {"Si₀.₇₅Ge₀.₂₅": {"valence": 0.0, "conduction": 0.91}, "amorphous SiO₂": {"valence": -3.73, "conduction": 3.74}}, "HISS": {"Si₀.₇₅Ge₀.₂₅": {"valence": 0.0, "conduction": 1.17}, "amorphous SiO₂": {"valence": -4.25, "conduction": 4.29}}, "TASK": {"Si₀.₇₅Ge₀.₂₅": {"valence": 0.0, "conduction": 0.84}, "amorphous SiO₂": {"valence": -3.55, "conduction": 4.95}}, "r²SCAN": {"Si₀.₇₅Ge₀.₂₅": {"valence": 0.0, "conduction": 0.57}, "amorphous SiO₂": {"valence": -3.13, "conduction": 3.23}}, "G₀W₀ from HSE06, in the bulk crystal, on HSE06's scale, with no like correction to the defect's levels": {"known_error": "G₀W₀'s edges aren't shown to be better than the hybrids'. It has no vertex terms or vibrations, its gap of Si is 1.41 eV, or 26% over the 1.12 measured at room temperature, and a start from r²SCAN made seven crystals' gaps 6 to 15% narrower.", "Si₀.₇₅Ge₀.₂₅": {"valence": -0.55, "conduction": 0.63}}}, "lowest held charges as the Fermi level rises through the gap of Si₀.₇₅Ge₀.₂₅": {"HSE06": ["+1", "0", "−1", "−2"], "HISS": ["+1", "−1", "−2"], "TASK": ["0", "−1", "−2"], "r²SCAN": ["0", "−1", "−2"]}, "charge_transition_levels": [{"charges": "+1/0", "eV": {"HSE06": 0.06, "HISS": 0.41, "TASK": -0.19, "r²SCAN": -0.13}, "against Si₀.₇₅Ge₀.₂₅": {"in the gap": ["HSE06", "HISS"], "under the valence edge": ["TASK", "r²SCAN"]}, "in_HSE06": {"both_charges_can_be_the_lowest": true, "mass_weighted_distortion_angstrom_root_u": 5.5, "note": "The two charges differ in their bonds, so the distortion and any relaxation energy include that rebonding, which may have a barrier.", "from the edges of Si₀.₇₅Ge₀.₂₅, eV": {"over_valence": 0.06, "under_conduction": 0.86}, "from the edges of amorphous SiO₂, eV": {"over_valence": 3.78, "under_conduction": 3.69}, "at the fixed atoms of charge +1": {"vertical_level_eV": 0.14, "relaxation_energy_eV": 0.09}, "at the fixed atoms of charge 0": {"vertical_level_eV": -0.26, "relaxation_energy_eV": 0.32}, "eV in a cell of twice the area": -0.18}}, {"charges": "0/−1", "eV": {"HSE06": 0.24, "HISS": 0.36, "TASK": 0.07, "r²SCAN": 0.1}, "against Si₀.₇₅Ge₀.₂₅": {"in the gap": ["HSE06", "HISS", "TASK", "r²SCAN"]}, "in_HSE06": {"both_charges_can_be_the_lowest": true, "mass_weighted_distortion_angstrom_root_u": 2.0, "from the edges of Si₀.₇₅Ge₀.₂₅, eV": {"over_valence": 0.24, "under_conduction": 0.67}, "from the edges of amorphous SiO₂, eV": {"over_valence": 3.97, "under_conduction": 3.5}, "at the fixed atoms of charge 0": {"vertical_level_eV": 0.41, "relaxation_energy_eV": 0.17}, "at the fixed atoms of charge −1": {"vertical_level_eV": 0.13, "relaxation_energy_eV": 0.12}, "eV in a cell of twice the area": 0.44}}, {"charges": "−1/−2", "eV": {"HSE06": 0.73, "HISS": 1.03, "TASK": 0.54, "r²SCAN": 0.54}, "against Si₀.₇₅Ge₀.₂₅": {"in the gap": ["HSE06", "HISS", "TASK", "r²SCAN"]}, "in_HSE06": {"both_charges_can_be_the_lowest": true, "mass_weighted_distortion_angstrom_root_u": 3.4, "note": "The two charges differ in their bonds, so the distortion and any relaxation energy include that rebonding, which may have a barrier.", "from the edges of Si₀.₇₅Ge₀.₂₅, eV": {"over_valence": 0.73, "under_conduction": 0.18}, "from the edges of amorphous SiO₂, eV": {"over_valence": 4.46, "under_conduction": 3.01}, "at the fixed atoms of charge −1": {"vertical_level_eV": 1.04, "relaxation_energy_eV": 0.31}, "at the fixed atoms of charge −2": {"vertical_level_eV": 0.57, "relaxation_energy_eV": 0.16}, "eV in a cell of twice the area": 0.6}}], "U = E(q+1) + E(q−1) − 2E(q), in eV, by q": {"+1": {"r²SCAN": 0.4}, "0": {"HSE06": 0.19, "HISS": -0.05, "TASK": 0.26, "r²SCAN": 0.23}, "−1": {"HSE06": 0.49, "HISS": 0.67, "TASK": 0.47, "r²SCAN": 0.45}}, "charge_states": [{"charge": "+1", "formation_energy_eV": {"HSE06": 3.47, "HISS": 3.75, "r²SCAN": 3.43}, "in_HSE06": {"net_spin_moment_mu_B": 1, "atoms": [{"atom": "Si83", "bonds_angstrom": {"Si92": 2.378, "Si74": 2.42, "Si89": 2.442}, "bond_angles_degrees": [98.1, 100.2, 101.6], "iao_charge": -0.03, "iao_charge_in_the_clean_stack": -0.03}, {"atom": "Si72", "bonds_angstrom": {"Si64": 2.295, "Si78": 2.308, "Ge57": 2.346}, "bond_angles_degrees": [115.1, 115.8, 117.2], "iao_charge": 0.17, "iao_charge_in_the_clean_stack": 0.03}, {"atom": "Si88", "bonds_angstrom": {"Si80": 2.33, "Si96": 2.332, "Ge91": 2.383}, "bond_angles_degrees": [110.3, 110.6, 117.6], "iao_charge": -0.01, "iao_charge_in_the_clean_stack": 0.03}, {"atom": "Ge67", "bonds_angstrom": {"Si60": 2.42, "Si76": 2.456, "Ge59": 2.564}, "bond_angles_degrees": [98.6, 98.9, 108.1], "iao_charge": -0.04, "iao_charge_in_the_clean_stack": -0.06}], "distances_across_the_defect_angstrom": {"Si83–Ge67": 2.76, "Si83–Si88": 3.66, "Si83–Si72": 3.84, "Si88–Ge67": 3.88, "Si72–Ge67": 3.93, "Si72–Si88": 4.38}, "largest_move_of_a_host_atom_angstrom": {"within 5 Å": 0.51, "beyond": 0.31}, "hirshfeld_spins": {"Si88": 0.49}, "hyperfine_couplings_MHz": [{"atom": "Si88", "isotope": "Si-29", "isotropic": -264.0, "principal_values": [-385.9, -203.5, -202.5]}, {"atom": "Si83", "isotope": "Si-29", "isotropic": -66.6, "principal_values": [-70.7, -66.8, -62.5]}, {"atom": "Ge103", "isotope": "Ge-73", "isotropic": -14.3, "principal_values": [-19.4, -11.9, -11.7]}, {"atom": "Si96", "isotope": "Si-29", "isotropic": -6.8, "principal_values": [-11.7, -5.8, -2.9]}], "localised_orbitals": [{"eV": -0.72, "spin": "up", "filling": 1.0, "share_on_the_near_atoms": 0.46, "largest_shares": {"Si88": 0.2, "Ge103": 0.06, "Si96": 0.05, "Si74": 0.03}}, {"eV": 0.17, "spin": "down", "filling": 0.0, "share_on_the_near_atoms": 0.61, "largest_shares": {"Si72": 0.31}}, {"eV": 0.22, "spin": "up", "filling": 0.0, "share_on_the_near_atoms": 0.61, "largest_shares": {"Si72": 0.36}}, {"eV": 0.51, "spin": "down", "filling": 0.0, "share_on_the_near_atoms": 0.67, "largest_shares": {"Si88": 0.34, "Si72": 0.06}}], "included_correction_for_periodic_images_eV": 0.01, "near_atoms_angstrom": {"Si83": [1.31, 1.0, 0.97], "Ge67": [1.46, -0.92, -1.0], "Si88": [-1.36, -1.41, 1.62], "Si72": [-1.5, 1.6, -1.56], "Si89": [-0.08, 2.43, 2.38], "Ge59": [0.09, -2.46, -2.53], "Si80": [-2.6, -2.68, 0.11], "Si92": [2.69, -0.01, 2.63], "Si64": [-2.67, 0.05, -2.79], "Si76": [2.84, -2.62, 0.11], "Si78": [-2.75, 2.73, 0.02], "Si60": [2.81, 0.17, -2.69], "Si74": [2.78, 2.72, 0.11], "Ge57": [0.11, 2.83, -2.74], "Si96": [-2.76, 0.02, 2.82], "Ge91": [0.12, -2.79, 2.87], "Ge71": [-3.96, -1.27, -1.28]}}, "change of HSE06's formation energy in a cell of twice the area, eV": 0.18, "higher_forms_without_the_electronic_search": {"HSE06": [{"eV_higher": 0.09, "net_spin_moment_mu_B": 1, "new_bonds_angstrom": {"Ge67–Si83": 2.68, "Si83–Si88": 2.45}, "broken_bonds_angstrom": {"Si74–Si83": 3.62}}]}}, {"charge": "0", "formation_energy_eV": {"HSE06": 3.52, "HISS": 4.16, "r²SCAN": 3.3}, "in_HSE06": {"net_spin_moment_mu_B": 0, "atoms": [{"atom": "Si83", "bonds_angstrom": {"Si92": 2.429, "Si89": 2.449, "Si88": 2.555, "Ge67": 2.701}, "bond_angles_degrees": [90.4, 97.0, 98.5, 99.7, 105.0, 158.3], "iao_charge": -0.01, "iao_charge_in_the_clean_stack": -0.03}, {"atom": "Si72", "bonds_angstrom": {"Si64": 2.305, "Si78": 2.313, "Ge57": 2.35}, "bond_angles_degrees": [113.0, 115.7, 116.9], "iao_charge": 0.15, "iao_charge_in_the_clean_stack": 0.03}, {"atom": "Si88", "bonds_angstrom": {"Si96": 2.367, "Si80": 2.405, "Ge91": 2.406, "Si83": 2.555}, "bond_angles_degrees": [101.1, 102.2, 103.1, 105.3, 115.0, 130.7], "iao_charge": -0.04, "iao_charge_in_the_clean_stack": 0.03}, {"atom": "Ge67", "bonds_angstrom": {"Si60": 2.409, "Si76": 2.461, "Ge59": 2.523, "Si83": 2.701}, "bond_angles_degrees": [98.3, 99.4, 101.5, 108.5, 115.7, 130.6], "iao_charge": -0.05, "iao_charge_in_the_clean_stack": -0.06}, {"atom": "Si74", "bonds_angstrom": {"Si68": 2.359, "Ge65": 2.408, "Si82": 2.411}, "bond_angles_degrees": [99.5, 100.8, 104.5], "iao_charge": -0.17, "iao_charge_in_the_clean_stack": 0.03}], "distances_across_the_defect_angstrom": {"Si83–Si88": 2.55, "Si83–Ge67": 2.7, "Si83–Si72": 3.57, "Si88–Ge67": 3.73, "Si72–Ge67": 3.89, "Si72–Si88": 4.22}, "new_bonds_angstrom": {"Ge67–Si83": 2.7, "Si83–Si88": 2.55}, "broken_bonds_angstrom": {"Si74–Si83": 3.03}, "largest_move_of_a_host_atom_angstrom": {"within 5 Å": 1.1, "beyond": 0.4}, "localised_orbitals": [{"eV": 0.45, "spin": "both", "filling": 0.0, "share_on_the_near_atoms": 0.61, "largest_shares": {"Si72": 0.33}}, {"eV": 1.13, "spin": "both", "filling": 0.0, "share_on_the_near_atoms": 0.43, "largest_shares": {"Si83": 0.11, "Ge67": 0.09, "Ge59": 0.04, "Si89": 0.04}}], "included_correction_for_periodic_images_eV": -0.01, "near_atoms_angstrom": {"Si83": [0.73, 0.49, 1.09], "Ge67": [1.46, -0.96, -1.06], "Si88": [-1.11, -1.2, 1.63], "Si72": [-1.44, 1.59, -1.52], "Si89": [-0.14, 2.39, 2.37], "Si80": [-2.47, -2.55, 0.17], "Ge59": [0.11, -2.49, -2.55], "Si92": [2.55, -0.07, 2.6], "Si74": [2.69, 2.64, 0.26], "Si64": [-2.64, 0.07, -2.77], "Si78": [-2.74, 2.72, 0.02], "Si76": [2.84, -2.64, 0.09], "Si60": [2.83, 0.19, -2.67], "Ge57": [0.14, 2.86, -2.71], "Si96": [-2.74, 0.02, 2.84], "Ge91": [0.11, -2.82, 2.91], "Ge71": [-3.92, -1.24, -1.24], "Si68": [4.12, 1.56, -1.27], "Ge65": [1.58, 4.16, -1.24], "Si82": [4.13, 4.15, 1.46]}}, "change of HSE06's formation energy in a cell of twice the area, eV": -0.05, "higher_forms_without_the_electronic_search": {"r²SCAN": [{"eV_higher": 0.09, "net_spin_moment_mu_B": 0, "new_bonds_angstrom": {"Ge67–Si83": 2.72}}]}}, {"charge": "−1", "formation_energy_eV": {"HSE06": 3.77, "HISS": 4.52, "r²SCAN": 3.4}, "in_HSE06": {"net_spin_moment_mu_B": 1, "atoms": [{"atom": "Si83", "bonds_angstrom": {"Si92": 2.44, "Si89": 2.448, "Si88": 2.551, "Ge67": 2.635}, "bond_angles_degrees": [91.2, 96.2, 98.3, 99.6, 105.0, 158.9], "iao_charge": 0.01, "iao_charge_in_the_clean_stack": -0.03}, {"atom": "Si72", "bonds_angstrom": {"Si64": 2.318, "Si78": 2.329, "Ge57": 2.379}, "bond_angles_degrees": [108.0, 109.4, 110.4], "iao_charge": -0.03, "iao_charge_in_the_clean_stack": 0.03}, {"atom": "Si88", "bonds_angstrom": {"Si96": 2.366, "Si80": 2.399, "Ge91": 2.409, "Si83": 2.551}, "bond_angles_degrees": [100.9, 102.0, 103.5, 105.6, 114.9, 130.5], "iao_charge": -0.04, "iao_charge_in_the_clean_stack": 0.03}, {"atom": "Ge67", "bonds_angstrom": {"Si60": 2.413, "Si76": 2.439, "Ge59": 2.535, "Si83": 2.635}, "bond_angles_degrees": [99.4, 99.7, 100.5, 108.8, 116.3, 129.8], "iao_charge": -0.03, "iao_charge_in_the_clean_stack": -0.06}, {"atom": "Si74", "bonds_angstrom": {"Si68": 2.36, "Si82": 2.408, "Ge65": 2.409}, "bond_angles_degrees": [99.4, 101.8, 104.2], "iao_charge": -0.19, "iao_charge_in_the_clean_stack": 0.03}], "distances_across_the_defect_angstrom": {"Si83–Si88": 2.55, "Si83–Ge67": 2.64, "Si83–Si72": 3.31, "Si72–Ge67": 3.68, "Si88–Ge67": 3.71, "Si72–Si88": 3.97}, "new_bonds_angstrom": {"Ge67–Si83": 2.64, "Si83–Si88": 2.55}, "broken_bonds_angstrom": {"Si74–Si83": 3.04}, "largest_move_of_a_host_atom_angstrom": {"within 5 Å": 1.12, "beyond": 0.43}, "hirshfeld_spins": {"Si72": 0.41}, "hyperfine_couplings_MHz": [{"atom": "Si72", "isotope": "Si-29", "isotropic": -280.2, "principal_values": [-388.7, -226.3, -225.4]}, {"atom": "Si83", "isotope": "Si-29", "isotropic": -57.1, "principal_values": [-60.2, -58.8, -52.3]}, {"atom": "Ge67", "isotope": "Ge-73", "isotropic": -14.8, "principal_values": [-18.5, -13.2, -12.7]}, {"atom": "Ge69", "isotope": "Ge-73", "isotropic": -5.8, "principal_values": [-12.1, -2.7, -2.5]}], "localised_orbitals": [{"eV": 0.15, "spin": "up", "filling": 1.0, "share_on_the_near_atoms": 0.52, "largest_shares": {"Si72": 0.14, "Si74": 0.07, "Ge67": 0.05, "Si83": 0.04}}, {"eV": 1.05, "spin": "down", "filling": 0.0, "share_on_the_near_atoms": 0.65, "largest_shares": {"Si72": 0.33}}, {"eV": 1.46, "spin": "up", "filling": 0.0, "share_on_the_near_atoms": 0.44, "largest_shares": {"Si83": 0.11, "Ge67": 0.1, "Ge59": 0.05, "Si49": 0.04}}, {"eV": 1.47, "spin": "down", "filling": 0.0, "share_on_the_near_atoms": 0.42, "largest_shares": {"Si83": 0.1, "Ge67": 0.09, "Ge59": 0.05, "Si49": 0.04}}], "included_correction_for_periodic_images_eV": 0.03, "near_atoms_angstrom": {"Si83": [0.73, 0.47, 1.06], "Ge67": [1.48, -0.95, -1.03], "Si88": [-1.11, -1.2, 1.61], "Si72": [-1.32, 1.43, -1.36], "Si89": [-0.13, 2.37, 2.34], "Ge59": [0.11, -2.46, -2.53], "Si80": [-2.47, -2.55, 0.16], "Si92": [2.55, -0.07, 2.59], "Si74": [2.69, 2.65, 0.25], "Si64": [-2.63, 0.12, -2.75], "Si78": [-2.73, 2.71, -0.03], "Si76": [2.85, -2.63, 0.09], "Ge57": [0.09, 2.83, -2.67], "Si60": [2.83, 0.19, -2.67], "Si96": [-2.74, 0.01, 2.82], "Ge91": [0.11, -2.83, 2.9], "Ge71": [-3.91, -1.23, -1.26], "Si68": [4.13, 1.56, -1.28], "Ge65": [1.57, 4.14, -1.26], "Si82": [4.14, 4.16, 1.45]}}, "change of HSE06's formation energy in a cell of twice the area, eV": 0.14}, {"charge": "−2", "formation_energy_eV": {"HSE06": 4.5, "HISS": 5.55, "r²SCAN": 3.94}, "in_HSE06": {"net_spin_moment_mu_B": 0, "atoms": [{"atom": "Si83", "bonds_angstrom": {"Si89": 2.463, "Si88": 2.472, "Ge67": 2.582}, "bond_angles_degrees": [94.9, 100.9, 164.1], "iao_charge": 0.08, "iao_charge_in_the_clean_stack": -0.03}, {"atom": "Si72", "bonds_angstrom": {"Si78": 2.335, "Si64": 2.367, "Ge57": 2.414}, "bond_angles_degrees": [100.8, 101.5, 105.4], "iao_charge": -0.11, "iao_charge_in_the_clean_stack": 0.03}, {"atom": "Si88", "bonds_angstrom": {"Si96": 2.363, "Si80": 2.376, "Ge91": 2.415, "Si83": 2.472}, "bond_angles_degrees": [103.3, 103.6, 104.9, 105.4, 115.1, 125.0], "iao_charge": -0.02, "iao_charge_in_the_clean_stack": 0.03}, {"atom": "Ge67", "bonds_angstrom": {"Si76": 2.407, "Si60": 2.415, "Ge59": 2.523, "Si83": 2.582}, "bond_angles_degrees": [99.9, 100.7, 107.9, 109.0, 115.3, 122.6], "iao_charge": -0.07, "iao_charge_in_the_clean_stack": -0.06}, {"atom": "Si74", "bonds_angstrom": {"Si68": 2.363, "Si82": 2.4, "Ge65": 2.401}, "bond_angles_degrees": [99.4, 102.3, 103.5], "iao_charge": -0.22, "iao_charge_in_the_clean_stack": 0.03}, {"atom": "Si92", "bonds_angstrom": {"Si84": 2.358, "Si99": 2.359, "Si100": 2.366}, "bond_angles_degrees": [98.9, 100.6, 100.8], "iao_charge": -0.23, "iao_charge_in_the_clean_stack": -0.11}], "distances_across_the_defect_angstrom": {"Si83–Si88": 2.47, "Si83–Ge67": 2.58, "Si83–Si72": 2.65, "Si72–Ge67": 3.55, "Si72–Si88": 3.72, "Si88–Ge67": 3.73}, "new_bonds_angstrom": {"Ge67–Si83": 2.58, "Si83–Si88": 2.47}, "broken_bonds_angstrom": {"Si74–Si83": 3.18, "Si83–Si92": 2.68}, "largest_move_of_a_host_atom_angstrom": {"within 5 Å": 1.37, "beyond": 0.46}, "localised_orbitals": [{"eV": 0.62, "spin": "both", "filling": 1.0, "share_on_the_near_atoms": 0.59, "largest_shares": {"Si72": 0.14, "Si92": 0.13, "Ge67": 0.07, "Si83": 0.06}}], "included_correction_for_periodic_images_eV": 0.14, "near_atoms_angstrom": {"Si83": [0.43, 0.48, 0.81], "Ge67": [1.5, -1.0, -1.01], "Si72": [-1.17, 1.34, -1.11], "Si88": [-1.18, -1.23, 1.57], "Si89": [-0.16, 2.37, 2.29], "Si92": [2.45, -0.02, 2.5], "Ge59": [0.13, -2.48, -2.53], "Si80": [-2.51, -2.58, 0.14], "Si64": [-2.54, 0.17, -2.65], "Si74": [2.67, 2.67, 0.25], "Ge57": [0.05, 2.78, -2.61], "Si78": [-2.73, 2.72, -0.06], "Si60": [2.83, 0.17, -2.65], "Si76": [2.87, -2.65, 0.09], "Si96": [-2.77, 0.02, 2.8], "Ge91": [0.12, -2.8, 2.87], "Ge71": [-3.92, -1.21, -1.26], "Si84": [4.17, -1.2, 1.4], "Si68": [4.11, 1.56, -1.26], "Ge65": [1.56, 4.15, -1.28], "Si99": [1.78, -1.62, 4.1], "Si100": [3.71, 1.39, 3.91], "Si82": [4.13, 4.16, 1.43]}}, "change of HSE06's formation energy in a cell of twice the area, eV": 0.01, "higher_forms_without_the_electronic_search": {"r²SCAN": [{"eV_higher": 0.43, "net_spin_moment_mu_B": 0, "new_bonds_angstrom": {"Ge67–Si72": 2.7, "Si72–Si83": 2.52, "Si72–Si88": 2.62}, "broken_bonds_angstrom": {"Ge57–Si72": 2.74, "Si64–Si72": 2.66, "Si72–Si78": 2.66}}]}}], "HSE06's levels beyond that range, without the electronic search, eV": {"+2/+1": -0.53}, "charges_tried_and_not_held": {"r²SCAN": {"−3": "an electron lay in the stack's own empty states, wholly or in part", "−4": "an electron lay in the stack's own empty states, wholly or in part"}}, "agreement_of_the_functionals": {"formation_energies_of_one_sign": "4 of 4"}, "run_times": ["r²SCAN relaxation in our DFT code, 70 runs (207 to 208 atoms): 37 to 1,301 s each on 16 vCPUs (AMD EPYC, AMD EPYC 9755, Intel Xeon, Intel Xeon 6975P-C).", "search of the defect's forms with the learned potential PET-MAD, 2 runs (207 atoms): 261 to 321 s each on 16 vCPUs (AMD EPYC).", "r²SCAN single point with a search for lower states in our DFT code, 12 runs (207 to 208 atoms): 97 to 1,047 s each on 16 vCPUs (AMD EPYC, AMD EPYC 9755, Intel Xeon).", "r²SCAN rough single points on the proposed forms in our DFT code, 4 runs (207 atoms): 24 to 115 s each on 16 vCPUs (AMD EPYC, Intel Xeon 6975P-C).", "relaxations with a learned potential, and not DFT, 10 runs (207 atoms): 4 to 15 s each on one shared H100.", "HSE06 relaxation in our DFT code, 9 runs (207 to 208 atoms): 221 to 3,238 s each on 16 vCPUs (AMD EPYC, AMD EPYC 9755, Intel Xeon, Intel Xeon 6975P-C).", "HSE06 single point with a search for lower states in our DFT code (208 atoms): 34 s on one H100.", "HSE06 single point with a search for lower states in our DFT code, 10 runs (207 atoms): 374 to 1,306 s each on 32 vCPUs (AMD EPYC, Intel Xeon).", "HISS single point with a search for lower states in our DFT code, 4 runs (207 atoms): 480 to 870 s each on 32 vCPUs (AMD EPYC, Intel Xeon).", "HISS single point with a search for lower states in our DFT code (208 atoms): 58 s on one H200.", "TASK single point with a search for lower states in our DFT code, 5 runs (207 to 208 atoms): 91 to 428 s each on 16 vCPUs (AMD EPYC, Intel Xeon).", "HSE06 relaxation in our DFT code (416 atoms): 40 s on one H200.", "HSE06 relaxation in our DFT code, 2 runs (415 atoms): 49 to 166 s each on one H100.", "HSE06 relaxation in our DFT code, 2 runs (415 atoms): 615 to 1,285 s each on 32 vCPUs (AMD EPYC)."]}